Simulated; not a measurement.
{"material": "amorphous SiO₂/largely crystalline HfO₂ with an oxide layer of 50% Dy and 50% Sr", "family": "dipole layers between amorphous silica and largely crystalline hafnia", "design": {"dopant": "Dy", "codopant": "Sr", "share": 50}, "added_cations_1e14_per_cm2": {"Dy": 3.63, "Sr": 3.63}, "method": "Learned potentials made this structure. NEP89 quenched the two films, and PET-MAD relaxed them, and then, with every mass set to 25 u, melted the middle of the stack at 5000 K, held it at 3200 K for 4.5 ps, cooled it to 1400 K in 9 ps and then to 100 K, and relaxed it. r²SCAN in our DFT code at 500 eV (PAW, Γ point, dipole correction) then relaxed it for up to 12 steps, towards 0.12 eV/Å. Atoms tagged 0 stayed where the potentials put them, and those tagged 2 moved as one body. The undoped stacks' and crystalline oxides' values were calculated beforehand in our DFT code, with the same PAW files. A threshold shift is the vacuum step of a blank, which is the same stack with a layer of HfO₂, less this stack's. The learned potential is poor for open 4f shells, so it melted Y in place of Dy, and only the DFT relaxation tells the two apart. There Dy is trivalent, with its 4f electrons held in the core, so their levels are left out of the gap.", "check_against_measurements": "This method missed its check: for six elements, differences between mean shifts were 0.32 V off, where 0.25 was allowed and predicting no change gives 0.44. That supports a large change's direction, and not its size. The other quantities are unchecked. Measured with Dy alone, in other stacks: about −0.25 V from a 1 nm cap, of which an unknown share reached the interface (Van Elshocht et al., Journal of Vacuum Science and Technology B 27, 209, 2009). Measured with Sr alone, in other stacks: the most negative of five caps of unknown dose (Kirsch et al., Applied Physics Letters, 2008), whose shifts were 0.25 to 0.6 V in size (Sivasubramani et al., VLSI Symposium 2007).", "limits": "There is no silicon channel, gate metal or fixed charge, and the layer was put at the interface by hand. The potentials have no explicit long-range electrostatics. PET-MAD's energies favour large dipoles more than r²SCAN's do, so it probably exaggerates differences between layers. The slab's free faces can set its gap. The melt's height is fixed by an assumed volume for each oxide, which the added thickness mostly repeats.", "note": "This is one small glass. Its step scatters from glass to glass by 0.6 to 1.2 V, depending on the layer, so only the mean of many is a prediction. A state's shares are as our DFT code divides it among the atoms, and another division would give other shares.", "caution": "Some of these results are doubtful; see the notes after them.", "zero_of_the_shifts": "The blank only adds HfO₂ to HfO₂, which should shift nothing, yet its vacuum step lies 0.26 ± 0.05 V from that of the stack with no layer, for an unknown cause. So the zero of these shifts is unsure by about that much, and those from the blank were mostly more negative than the measured ones.", "threshold_shift_of_all_cells_V": {"mean": -0.905, "standard_error": 0.085, "cells": 127, "mean_from_the_stack_with_no_layer": -0.65}, "r2SCAN": {"vacuum_step_hafnia_less_silica_eV": -1.02, "slab_gap_eV": 3.962, "highest_filled_state_shares": {"O": 0.95, "Si": 0.02, "Hf": 0.01, "Sr": 0.01, "Dy": 0.01}, "lowest_empty_state_shares": {"O": 0.5, "Si": 0.01, "Hf": 0.4, "Sr": 0.06, "Dy": 0.04}, "threshold_shift_V": -0.602, "largest_force_left_eV_per_angstrom": 0.075, "dopants": {"Dy": {"effective_coordination_number": 5.13, "oxygen_bond_angstrom": 2.263, "share_of_its_oxygens_on_Si": 0.5, "share_of_its_oxygens_on_Hf": 0.44}, "Sr": {"effective_coordination_number": 5.16, "oxygen_bond_angstrom": 2.56, "share_of_its_oxygens_on_Si": 0.5, "share_of_its_oxygens_on_Hf": 0.5}}, "Si_O_Si_bridges": 43, "oxygens_on_one_Si": 10, "O_O_bonds": 0}, "structure_from_the_learned_potentials": {"cell_angstrom": [10.5, 10.5, 29.0], "elements": "O Si O Si O O O Si Si Si Si O O O O O O O Si O O O O O O O O Si Si O O O Si Si Si Si O O O O O Si O Si Si O O Si O O O Si Si Si O O Si O O O O O O O O O O Si Si O O Si O O O O Hf O Hf O Hf O O O O O O O Hf O O O O Hf O Hf Hf Hf Hf Hf O O O O O O O O Hf Hf O O O O O O O O Hf Hf O O Hf O Hf O O Hf O Hf O Hf O O Hf O Hf O Hf Hf O Hf O O Sr O Sr O Sr O Sr O O O Dy O O Dy Dy O O Dy", "tags": "111000110111011110001100110111010010110011110001111000000001000001000001122112111111121221121221221122221211112111222112122222222112112122121122111111111111111111", "positions_angstrom": [[8.04, 3.934, 11.684], [4.086, 9.872, 13.959], [9.432, 5.4, 9.889], [8.991, 2.382, 6.303], [5.299, 9.043, 7.202], [9.316, 6.219, 5.217], [2.777, 9.313, 13.222], [8.883, 0.109, 11.291], [4.609, 7.704, 7.785], [1.688, 3.237, 11.019], [5.302, 2.145, 13.823], [1.92, 9.881, 9.936], [9.418, 9.768, 7.564], [8.093, 1.297, 12.168], [6.881, 5.6, 9.472], [0.57, 8.102, 14.349], [4.27, 5.162, 9.667], [3.86, 3.095, 8.09], [1.38, 1.75, 6.662], [6.755, 5.609, 5.209], [2.18, 3.773, 12.427], [4.906, 7.604, 9.375], [10.026, 8.776, 5.216], [5.055, 3.831, 5.95], [6.877, 2.353, 10.003], [8.78, 0.636, 9.758], [8.08, 2.36, 7.657], [5.495, 6.213, 10.043], [9.509, 4.566, 11.315], [9.665, 5.648, 12.499], [10.437, 7.407, 7.415], [8.122, 9.295, 11.85], [5.292, 5.45, 5.883], [2.692, 6.386, 6.234], [2.542, 0.761, 9.375], [8.342, 5.941, 8.843], [5.828, 6.423, 11.617], [1.242, 8.0, 11.81], [0.071, 2.704, 6.575], [8.96, 0.892, 5.598], [1.961, 4.162, 9.683], [1.838, 7.955, 13.369], [0.024, 3.31, 11.125], [0.806, 9.222, 10.881], [9.948, 10.167, 6.066], [8.339, 5.241, 7.402], [8.464, 3.611, 5.384], [7.636, 1.428, 8.912], [10.459, 10.42, 11.629], [2.714, 6.657, 13.72], [5.517, 9.173, 13.602], [4.161, 2.634, 6.568], [5.199, 0.071, 7.717], [8.218, 5.172, 5.783], [0.951, 0.298, 6.064], [2.693, 2.35, 5.896], [10.4, 7.28, 5.784], [2.547, 5.174, 7.327], [3.906, 0.121, 8.695], [10.236, 8.553, 9.852], [8.208, 7.57, 8.683], [5.4, 6.366, 7.25], [3.919, 6.022, 5.2], [6.625, 0.3, 8.425], [1.715, 1.569, 8.225], [2.433, 1.806, 10.627], [4.995, 1.237, 6.591], [9.597, 8.398, 8.414], [3.162, 4.442, 8.655], [3.12, 7.67, 7.128], [1.366, 6.71, 5.382], [7.212, 2.574, 11.563], [5.555, 4.661, 18.191], [1.861, 9.775, 23.796], [1.862, 6.277, 23.8], [9.953, 3.832, 17.966], [4.201, 4.678, 19.605], [1.859, 2.775, 23.797], [6.804, 9.981, 18.08], [0.174, 6.314, 19.918], [4.276, 0.916, 19.662], [2.979, 6.372, 19.737], [2.488, 4.365, 18.374], [5.449, 6.393, 20.115], [5.287, 0.829, 17.945], [4.266, 4.528, 21.787], [6.845, 9.613, 16.138], [9.515, 4.533, 21.786], [3.012, 8.026, 23.372], [8.163, 9.866, 19.733], [0.171, 9.733, 20.196], [9.519, 8.025, 21.787], [0.519, 6.175, 16.56], [3.008, 1.026, 23.369], [6.787, 1.028, 21.983], [1.407, 6.518, 18.281], [0.426, 9.775, 22.267], [5.676, 6.277, 22.271], [4.069, 8.08, 19.633], [9.236, 8.045, 19.581], [9.512, 1.032, 21.784], [1.541, 4.528, 21.982], [9.552, 9.779, 23.735], [9.55, 2.78, 23.736], [7.993, 8.065, 17.968], [9.554, 6.277, 23.742], [8.125, 1.095, 17.715], [2.95, 9.781, 20.061], [1.478, 9.877, 18.717], [9.212, 4.362, 19.725], [6.791, 4.528, 21.981], [1.134, 2.367, 16.261], [8.075, 2.794, 19.9], [5.353, 8.084, 17.984], [4.262, 1.027, 21.786], [7.113, 6.277, 23.8], [4.303, 9.778, 23.744], [2.607, 1.251, 18.479], [9.657, 1.525, 16.295], [8.258, 1.028, 23.368], [5.507, 9.767, 20.072], [4.303, 6.275, 23.74], [8.262, 8.026, 23.371], [1.546, 8.026, 21.981], [3.008, 4.525, 23.371], [7.11, 2.779, 23.798], [6.793, 8.026, 21.982], [5.672, 2.778, 22.27], [7.112, 9.776, 23.797], [9.146, 1.125, 19.646], [0.106, 0.907, 18.179], [5.674, 9.776, 22.272], [8.167, 6.079, 19.509], [0.094, 8.344, 18.079], [0.423, 2.778, 22.267], [6.515, 1.516, 14.647], [8.26, 4.528, 23.37], [1.537, 1.026, 21.98], [1.197, 2.853, 18.23], [0.425, 6.278, 22.271], [4.846, 2.789, 20.127], [6.59, 6.449, 18.255], [4.268, 8.033, 21.79], [4.3, 2.777, 23.739], [6.799, 3.563, 16.242], [6.622, 6.137, 16.302], [4.096, 5.025, 12.814], [0.269, 2.757, 20.148], [0.518, 4.586, 14.576], [5.806, 2.718, 12.36], [3.59, 1.456, 16.191], [9.003, 3.019, 15.295], [9.461, 10.333, 15.324], [2.571, 8.224, 18.097], [9.661, 8.028, 15.884], [7.917, 7.834, 14.335], [3.928, 9.639, 15.556], [5.627, 8.007, 15.592], [7.585, 10.169, 14.095], [4.132, 1.004, 13.649], [4.705, 3.364, 14.689], [7.934, 7.16, 12.364]]}, "structure_after_r2SCAN": {"cell_angstrom": [10.5, 10.5, 29.0], "elements": "O Si O Si O O O Si Si Si Si O O O O O O O Si O O O O O O O O Si Si O O O Si Si Si Si O O O O O Si O Si Si O O Si O O O Si Si Si O O Si O O O O O O O O O O Si Si O O Si O O O O Hf O Hf O Hf O O O O O O O Hf O O O O Hf O Hf Hf Hf Hf Hf O O O O O O O O Hf Hf O O O O O O O O Hf Hf O O Hf O Hf O O Hf O Hf O Hf O O Hf O Hf O Hf Hf O Hf O O Sr O Sr O Sr O Sr O O O Dy O O Dy Dy O O Dy", "tags": "111000110111011110001100110111010010110011110001111000000001000001000001122112111111121221121221221122221211112111222112122222222112112122121122111111111111111111", "positions_angstrom": [[8.067, 4.0, 11.632], [4.116, 9.988, 13.823], [9.47, 5.409, 9.846], [8.991, 2.382, 6.303], [5.299, 9.043, 7.202], [9.316, 6.219, 5.217], [2.813, 9.419, 13.082], [8.904, 0.18, 11.245], [4.609, 7.704, 7.785], [1.711, 3.265, 11.024], [5.322, 2.268, 13.757], [1.905, 9.896, 9.902], [9.418, 9.768, 7.564], [8.111, 1.377, 12.115], [6.887, 5.607, 9.483], [0.602, 8.323, 14.298], [4.276, 5.165, 9.658], [3.86, 3.095, 8.09], [1.38, 1.75, 6.662], [6.755, 5.609, 5.209], [2.24, 3.83, 12.406], [4.902, 7.608, 9.373], [10.026, 8.776, 5.216], [5.055, 3.831, 5.95], [6.863, 2.382, 9.974], [8.811, 0.698, 9.716], [8.08, 2.36, 7.657], [5.492, 6.218, 10.038], [9.536, 4.633, 11.301], [9.644, 5.758, 12.452], [10.437, 7.407, 7.415], [8.12, 9.373, 11.77], [5.292, 5.45, 5.883], [2.692, 6.386, 6.234], [2.548, 0.776, 9.376], [8.342, 5.941, 8.843], [5.818, 6.458, 11.609], [1.246, 8.035, 11.782], [0.071, 2.704, 6.575], [8.96, 0.892, 5.598], [1.955, 4.168, 9.671], [1.856, 8.086, 13.331], [0.053, 3.372, 11.17], [0.798, 9.256, 10.862], [9.948, 10.167, 6.066], [8.339, 5.241, 7.402], [8.464, 3.611, 5.384], [7.623, 1.444, 8.9], [10.47, 10.472, 11.604], [2.707, 6.791, 13.731], [5.547, 9.296, 13.47], [4.161, 2.634, 6.568], [5.199, 0.071, 7.717], [8.218, 5.172, 5.783], [0.951, 0.298, 6.064], [2.693, 2.35, 5.896], [10.4, 7.28, 5.784], [2.547, 5.174, 7.327], [3.906, 0.121, 8.695], [10.219, 8.573, 9.853], [8.208, 7.57, 8.683], [5.4, 6.366, 7.25], [3.919, 6.022, 5.2], [6.625, 0.3, 8.425], [1.715, 1.569, 8.225], [2.436, 1.823, 10.627], [4.995, 1.237, 6.591], [9.597, 8.398, 8.414], [3.162, 4.442, 8.655], [3.12, 7.67, 7.128], [1.366, 6.71, 5.382], [7.224, 2.655, 11.518], [5.526, 4.925, 18.066], [1.86, 10.07, 23.644], [1.861, 6.572, 23.648], [9.93, 4.097, 17.806], [4.178, 4.956, 19.467], [1.858, 3.069, 23.644], [6.796, 10.235, 17.939], [0.178, 6.603, 19.789], [4.273, 1.207, 19.497], [2.97, 6.667, 19.59], [2.471, 4.64, 18.244], [5.439, 6.674, 19.971], [5.264, 1.091, 17.767], [4.265, 4.822, 21.635], [6.859, 9.79, 16.015], [9.514, 4.827, 21.634], [3.01, 8.32, 23.22], [8.162, 10.154, 19.585], [0.165, 10.028, 20.05], [9.518, 8.319, 21.635], [0.487, 6.417, 16.467], [3.007, 1.32, 23.217], [6.786, 1.322, 21.831], [1.408, 6.817, 18.154], [0.424, 10.07, 22.115], [5.675, 6.571, 22.119], [4.073, 8.363, 19.472], [9.235, 8.324, 19.455], [9.511, 1.326, 21.632], [1.54, 4.822, 21.83], [9.551, 10.074, 23.583], [9.549, 3.074, 23.584], [7.986, 8.329, 17.866], [9.553, 6.571, 23.59], [8.102, 1.366, 17.562], [2.952, 10.07, 19.915], [1.479, 10.163, 18.587], [9.218, 4.633, 19.579], [6.79, 4.823, 21.829], [1.121, 2.614, 16.104], [8.069, 3.078, 19.753], [5.355, 8.311, 17.821], [4.261, 1.321, 21.634], [7.112, 6.571, 23.648], [4.302, 10.072, 23.592], [2.591, 1.547, 18.348], [9.652, 1.728, 16.151], [8.256, 1.322, 23.216], [5.508, 10.05, 19.898], [4.302, 6.569, 23.588], [8.261, 8.321, 23.219], [1.545, 8.321, 21.828], [3.007, 4.819, 23.218], [7.108, 3.073, 23.646], [6.792, 8.32, 21.83], [5.671, 3.073, 22.118], [7.111, 10.07, 23.645], [9.138, 1.405, 19.505], [0.095, 1.186, 18.035], [5.673, 10.07, 22.119], [8.173, 6.344, 19.396], [0.096, 8.611, 17.954], [0.422, 3.072, 22.115], [6.545, 1.645, 14.56], [8.259, 4.822, 23.218], [1.536, 1.321, 21.828], [1.178, 3.14, 18.069], [0.424, 6.572, 22.119], [4.843, 3.069, 19.972], [6.601, 6.692, 18.142], [4.267, 8.327, 21.637], [4.298, 3.071, 23.587], [6.792, 3.677, 16.25], [6.699, 6.322, 16.21], [4.088, 5.146, 12.85], [0.273, 3.048, 19.99], [0.473, 4.756, 14.544], [5.823, 2.853, 12.305], [3.498, 1.582, 16.016], [8.979, 3.221, 15.178], [9.454, 10.515, 15.222], [2.574, 8.524, 17.95], [9.65, 8.224, 15.802], [7.917, 7.982, 14.252], [3.942, 9.762, 15.415], [5.667, 8.162, 15.468], [7.598, 10.304, 13.988], [4.166, 1.122, 13.527], [4.702, 3.46, 14.648], [7.901, 7.254, 12.305]]}, "notes_on_the_results": {"known_limit": "Where our DFT code holds a lanthanide's 4f shell in the core, it uses pslibrary's PAW files with an added f projector. That projector was set by agreement with VASP, so a repeat in VASP isn't wholly independent. "}, "run_times": ["melt and quench of 2 cells with the learned potential PET-MAD, 64 runs (162 atoms): 2,756 to 5,917 s each on 4 vCPUs (AMD EPYC, Intel Xeon).", "r²SCAN relaxation in our DFT code, 128 runs (162 atoms): 117 to 657 s each on 16 vCPUs (AMD EPYC, Intel Xeon).", "HSE06 single point in our DFT code, 3 runs (162 atoms): 577 to 1,061 s each on 16 vCPUs (AMD EPYC, Intel Xeon)."]}